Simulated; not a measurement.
{"formula": "CuAs2O4", "space_group": "P4_2/mbc", "property": "the elastic constants, and the bulk, shear and Young's moduli", "method": {"name": "small strains, starting from the crystal as relaxed in vdW-DF-cx", "program": "VASP 6.6.1", "run_in": "vdW-DF-cx", "as_run": ["VASP strained the relaxed crystal, in vdW-DF-cx."], "by_quantity": ["bulk modulus: vdW-DF-cx, Hill's mean"], "in_general": "The cell is strained slightly along each independent direction, its atoms are relaxed, and the elastic constants are read from the stresses, in the ground state's own method and magnetic order. The moduli are Hill's means for a dense polycrystal at 0 K. They say how a perfect crystal gives at first, and nothing of when it yields or breaks. Our DFT code, VASP or ABINIT gives the forces and stresses, and our own scripts fit the constants to them. Outside our DFT code they also relax the atoms, and they correct VASP's stress for its cutoff."}, "notes": ["VASP strained the relaxed crystal, in vdW-DF-cx."], "caution": "Some of these results are doubtful; see the notes after them.", "values": {"bulk_modulus_in_GPa": 34, "shear_modulus_in_GPa": 11, "Young's_modulus_in_GPa": 30}, "structure": {"cell": {"a": 8.617, "c": 5.561}, "sites": [["Cu", "4d", 0, 0.5, 0.25], ["As", "8h", 0.1587, 0.2016, 0], ["O", "8g", 0.2015, 0.7015, 0.25], ["O", "8h", 0.1278, 0.4065, 0]], "relaxed_in": "vdW-DF-cx", "starting_structure": "a measured one from the Crystallography Open Database"}, "notes_on_the_results": {"notes": ["Elastic constants in GPa (atoms relaxed under strains of about 1%, x along a and y in the plane of a and b): C₁₁ = 32.9, C₁₂ = 29.4, C₁₃ = 18.0, C₃₃ = 143, C₄₄ = 6.2, C₆₆ = 24.1.", "A polycrystal, by Hill's mean: bulk modulus 33.8 GPa, shear modulus 11.1 GPa, Young's modulus 29.9 GPa, Poisson's ratio 0.35. The crystal is so anisotropic that the mean is only a rough guide, since Reuss's and Voigt's bounds put the shear modulus between 5.2 and 16.9 GPa."]}, "run_times": {"this_calculation": ["The learned potential PET-OMat, finite-difference Hessian to precondition DFT's relaxation, 5 runs (28 atoms): 13 to 15 s each on 4 vCPUs (AMD EPYC), summing to 70 s.", "VASP, vdW-DF-cx relaxation in a fixed cell for the elastic constants, 5 runs (28 atoms, 128 k-points, spin-polarised): from 8.6 min (1 step) to 58 min (4 steps) on 32 vCPUs, summing to 3.0 h.", "VASP, vdW-DF-cx single point for the elastic constants (28 atoms, 128 k-points, spin-polarised): 6.6 min on 32 vCPUs (Intel Xeon).", "Together these used 99 vCPU-hours."]}}